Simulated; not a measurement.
{"formula": "Y4ZnBi", "space_group": "F-43m", "property": "Bader charges", "method": {"name": "r²SCAN, with Bader's analysis of the density", "program": "our DFT code", "known_error": "In our tests on over 100 crystals, our DFT code's and VASP's mean charges of an element differed by 0.01 e in the median, and by about 0.3 e at most, in perchlorates, where our DFT code's match a calculation with all the electrons."}, "notes": ["Sites are numbered by element in the order of the structure's list, and are given only where an element's atoms differ by 0.05 e or more.", "A Bader charge is not an oxidation state: in a salt it's usually smaller, and in an alloy it also counts how the atoms share the space.", "Our own script averages the atoms' charges, and gives any maximum of the density on a bond between two like atoms of a non-metal or metalloid to those atoms.", "Electrons between the atoms, as in an electride, count as an atom's unless the density has a maximum there.", "The values leave out spin–orbit coupling."], "caution": "The crystal's structure or ground state is in some doubt; see the notes after the results.", "values": {"mean_charges_e": {"Y": 1.14, "Zn": -2.31, "Bi": -1.97}, "charges_of_unlike_sites_e": {"Y1": 1.31, "Y2": 1.15, "Y3": 1.01}, "mean_basin_volumes_Å3": {"Y": 22.5, "Zn": 36.9, "Bi": 42.8}, "electrons_outside_the_atoms_per_formula_unit": 0.25}, "structure": {"cell": {"a": 14.029}, "sites": [["Y", "16e", 0.1132, 0.1132, 0.1132], ["Y", "24f", 0.3113, 0, 0], ["Y", "24g", 0.5636, 0.25, 0.25], ["Zn", "16e", 0.899, 0.899, 0.899], ["Bi", "16e", 0.346, 0.346, 0.346]], "relaxed_in": "r²SCAN", "starting_structure": "a calculated one from the Alexandria database"}, "ground_state": {"method": "r²SCAN", "program": "our DFT code", "energy_above_hull_meV_per_atom": 79, "magnetic_order": "ferromagnetic"}, "notes_on_the_results": {"notes": ["The density has maxima away from the nuclei, whose 0.25 electrons per formula unit belong to no atom.", "The remaining notes are on the crystal's structure and ground state.", "DFT often gives a metal weak moments that the real one lacks, so this one's may not be real."]}, "run_times": {"this_property": ["Our DFT code, r²SCAN single point with Bader charges (24 atoms, 128 k-points, spin-polarised): 1.9 min on 16 vCPUs (Intel Xeon)."]}}